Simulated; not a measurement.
{"formula": "Sc6PdSn2", "space_group": "P-62m", "property": "Mössbauer parameters", "of": {"nucleus": "119Sn"}, "method": {"name": "r²SCAN", "program": "dft", "known_error": "In our tests its isomer shifts missed 27 measured ones by 0.12 mm/s on average, and its splittings were typically a quarter off, and too large for tin(II)."}, "notes": ["The parameters are for atoms at rest. Velocities are for the γ ray of 23.87 keV. The splitting has the sign of eQVzz, for the excited level's tabulated quadrupole moment Q of −132 mb (Stone, IAEA, INDC(NDS)-0833, 2021).", "The hyperfine field rests on the calculated magnetic order, leaves out its orbital and dipolar parts, and isn't given as a value. At Sb in Pd₂MnSb it was 15% too large (Phys. Rev. C 13, OSTI 7362589).", "The isomer shift is against CaSnO₃ or SnO₂, from the density at the nucleus by a straight line that is fitted to the measured shifts of 27 sites. How well it ranks similar crystals hasn't been tested.", "Spin–orbit coupling is left out, which can move the gradients at and beside Sn. In our tests it moved some heavy elements' by next to nothing, and Bi's in Bi₂Se₃ by over half.", "The gradients are those of the magnetic state, whose order, uneven filling of the orbitals or slight distortion can give a site a gradient or an asymmetry that the structure's symmetry forbids.", "The remaining notes are on the crystal's structure and ground state.", "r²SCAN can give a metal moments that are too large, or that the real one lacks, and can choose the wrong order."], "values": {"sites": {"Sn": {"isomer_shift_mm_per_s": 1.8, "quadrupole_splitting_mm_per_s": -1.29, "Vzz_1e21_V_per_m2": 15.6, "asymmetry": 0, "Vzz_axis": "along c", "contact_hyperfine_field_T": null}}}, "structure": {"cell": {"a": 8.015, "c": 3.667}, "sites": [["Sc", "3f", 0.3974, 0, 0], ["Sc", "3g", 0.7518, 0, 0.5], ["Pd", "1a", 0, 0, 0], ["Sn", "2d", "1/3", "2/3", 0.5]], "relaxed_in": "r²SCAN", "starting_structure": "a calculated one from the Alexandria database"}, "ground_state": {"method": "r²SCAN", "program": "dft", "energy_above_hull_meV_per_atom": 31, "magnetic_order": "ferromagnetic"}, "notes_on_the_results": {"notes": ["At Sn the calculation gives a contact hyperfine field of −9.2 T, counted as positive along the crystal's net spin moment.", "By Löwdin's projections, Sn's valence shell holds 1.45 s and 3.49 p electrons, of which the p orbital along the axis of Vzz holds 1.02 electrons, and the two across it 1.24 each on average. These counts move charge from anions to cations, so they compare only between sites with like neighbours, and to about 0.03 electron. In our tests such counts followed large changes of a gradient, but not always those of about 10%. In a few test crystals an s electron was worth about +3.6 mm/s of shift, and a p electron −0.4."]}, "run_times": {"this_property": ["r²SCAN single point with electric field gradients, 2 runs (9 atoms, spin-polarised): 57 s (1,088 k-points) and 2.0 min (2,200 k-points) on 16 vCPUs (AMD EPYC).", "r²SCAN single point (9 atoms, 504 k-points, spin-polarised): 2.5 min on 4 vCPUs (AMD EPYC).", "Together these used 57 vCPU-minutes."]}}